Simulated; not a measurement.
{"formula": "Ca3Cu2Sn3", "space_group": "C2/m", "property": "Mössbauer parameters", "of": {"nucleus": "119Sn"}, "method": {"name": "r²SCAN", "program": "dft", "known_error": "In our tests its isomer shifts missed 27 measured ones by 0.12 mm/s on average, and its splittings were typically a quarter off, and too large for tin(II)."}, "notes": ["The parameters are for atoms at rest. Velocities are for the γ ray of 23.87 keV. The splitting has the sign of eQVzz, for the excited level's tabulated quadrupole moment Q of −132 mb (Stone, IAEA, INDC(NDS)-0833, 2021). A site's number counts its element's sites in the structure's order.", "The isomer shift is against CaSnO₃ or SnO₂, from the density at the nucleus by a straight line that is fitted to the measured shifts of 27 sites. How well it ranks similar crystals hasn't been tested.", "Spin–orbit coupling is left out, which can move the gradients at and beside Sn. In our tests it moved some heavy elements' by next to nothing, and Bi's in Bi₂Se₃ by over half.", "Where the asymmetry is near 1, the signs and Vzz's axis say little."], "structure": {"cell": {"a": 17.024, "b": 4.417, "c": 5.236, "beta": 100}, "sites": [["Ca", "2a", 0, 0, 0], ["Ca", "4i", 0.1526, 0, 0.5826], ["Cu", "4i", 0.2261, 0, 0.1056], ["Sn", "2d", 0, 0.5, 0.5], ["Sn", "4i", 0.3572, 0, 0.9023]], "relaxed_in": "r²SCAN", "starting_structure": "a calculated one from the Alexandria database"}, "values": {"sites": {"Sn1": {"isomer_shift_mm_per_s": 2.39, "quadrupole_splitting_mm_per_s": 2.63, "Vzz_1e21_V_per_m2": -31.2, "asymmetry": 0.33, "Vzz_axis": "along b"}, "Sn2": {"isomer_shift_mm_per_s": 1.86, "quadrupole_splitting_mm_per_s": 0.94, "Vzz_1e21_V_per_m2": -9.88, "asymmetry": 0.97, "Vzz_axis": "along b"}}, "mean_isomer_shift_mm_per_s": 2.04}, "ground_state": {"method": "r²SCAN", "program": "dft", "energy_above_hull_meV_per_atom": 94, "magnetic_order": "none"}, "notes_on_the_results": {"notes": ["By Löwdin's projections, Sn1's valence shell holds 1.58 s and 2.94 p electrons, of which the p orbital along the axis of Vzz holds 1.27 electrons, and the two across it 0.84 each on average; Sn2's valence shell holds 1.47 s and 3.35 p electrons, of which the p orbital along the axis of Vzz holds 1.19 electrons, and the two across it 1.08 each on average. These counts move charge from anions to cations, so they compare only between sites with like neighbours, and to about 0.03 electron. In our tests such counts followed large changes of a gradient, but not always those of about 10%. In a few test crystals an s electron was worth about +3.6 mm/s of shift, and a p electron −0.4.", "The remaining notes are on the crystal's structure and ground state.", "Another structure of this formula, one from Alexandria in space group Cmcm, lies 81 meV per atom below the crystal."]}, "run_times": {"this_property": ["r²SCAN single point with electric field gradients, 2 runs (8 atoms): 16 s (1,080 k-points) and 29 s (2,080 k-points) on 16 vCPUs (Intel Xeon).", "r²SCAN single point (8 atoms, 512 k-points): 13 s on 16 vCPUs (Intel Xeon).", "Together these used 15 vCPU-minutes."]}}